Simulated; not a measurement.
{"formula": "Lu2O3", "space_group": "Ia-3", "property": "point defect", "of": {"defect": "S on O's site"}, "method": {"name": "r²SCAN supercell at one k-point, searched from several starting structures in PBEsol, corrected for its size, and set against HSE06's band edges", "program": "VASP 6.6.1, with our DFT code for the band edges and the permittivity, and pydefect 0.10.1 for the correction", "known_error": "This sort of defect wasn't checked systematically, but donors' levels deeper than 0.1 eV were 0.4 eV from measured ones on average, and anion vacancies' 0.6 eV; formation energies were 0.5 eV off for Schottky and Frenkel pairs, nearly all in halides, and a like calculation of neutral oxygen vacancies was 0.8 eV off."}, "notes": ["An electron that might trap itself beside it wasn't sought. Only the nearest neighbours are listed, so longer bonds may be left out.", "The remaining notes are on the crystal's structure and ground state.", "The gap in r²SCAN is typically 20 to 30% too narrow, by our tests."], "caution": "Some of these results are doubtful; see the notes after them.", "values": {"stable_charges": null, "transition_levels": null, "formation_energy_with_fermi_level_at_valence_band_top_eV": null, "formation_energy_with_fermi_level_in_mid_gap_eV": null}, "structure": {"cell": {"a": 10.359}, "sites": [["Lu", "8a", 0, 0, 0], ["Lu", "24d", 0.2831, 0, 0.25], ["O", "48e", 0.0975, 0.1417, 0.6299]], "relaxed_in": "r²SCAN", "starting_structure": "a calculated one from the Materials Project"}, "ground_state": {"method": "r²SCAN", "program": "our DFT code", "energy_above_hull_meV_per_atom": 0, "magnetic_order": "none"}, "notes_on_the_results": {"notes": ["Charges from +2 to −2 were calculated, in a supercell of 80 atoms whose images lie 10.4 Å apart. There, at one mean-value k-point, away from Γ, VASP relaxed 33 defect structures with PBEsol, and then, with r²SCAN, the best at each charge that the defect held. A relaxation stops, often at its first step in the second functional, once it is predicted to gain under 4 meV more in the first or 8 meV in the second, and that gain is counted. One that runs out of steps may have up to 50 meV left. The size correction (after Kumagai and Oba) uses a static permittivity of 12.6.", "The band edges are HSE06's, by our DFT code, 5.4 eV apart. Aligned by the mean electrostatic potential, HSE06's valence-band top lies 0.98 eV below r²SCAN's, and its conduction-band bottom 0.27 eV above r²SCAN's, whose gap is 4.10 eV with the supercell's settings. Unless it is said below, a deep level stays put while those edges move, so its depth changes by that edge's shift.", "The defect's levels aren't settled, since r²SCAN puts Lu's 4f levels so high that they make much of the valence-band top, and would take a hole that belongs elsewhere.", "What follows is what came out all the same, and none of it is settled. As the Fermi level rises through the gap, the defect's charge goes from +2 to 0, then −1. (+2/0) lies 1.50 eV above the valence-band top and 3.85 eV below the conduction-band bottom. It takes more than one electron at once (negative U), and there the charge +1 lies 0.10 eV higher. (0/−1) lies 5.16 eV above the valence-band top and 0.20 eV below the conduction-band bottom.", "At a charge of 0, it has 4 Lu at 2.42 to 2.63 Å and 2 O at 2.82 to 2.95 Å, where O had 4 Lu at 2.19 to 2.29 Å and 2 O at 2.87 to 3.02 Å, and lies 0.4 Å off the site. At a charge of −1, with one unpaired electron and 66% of the atoms' spin on four Lu, it has 4 Lu at 2.44 to 2.62 Å and 2 O at 2.85 to 2.94 Å, where O had 4 Lu at 2.19 to 2.29 Å and 2 O at 2.87 to 3.02 Å, and lies 0.4 Å off the site. At a charge of +2, it has 1 O at 1.73 Å, where O had 4 Lu at 2.19 to 2.29 Å (of which 4 Lu are now 2.45 to 3.31 Å away), and lies 1.0 Å off the site.", "Formation energy, not settled: 2.30 eV with the Fermi level in mid-gap (−0.71 eV at the valence-band top and 2.11 eV at the conduction-band bottom), under the conditions of growth that favour the defect most, with chemical potentials, counted from the elements at 0 K, of −0.16 eV for S and −2.17 eV for O, in equilibrium with solid Lu₂O₂S from the Materials Project. Where the energy is below zero, the defect would form until it had moved the Fermi level.", "At a charge of +2 the defect can capture an electron from the conduction-band bottom, which frees 3.75 eV. Its luminescence isn't settled, since its levels aren't, so these numbers are only for information. The atoms then move, by 4.4 amu^½ Å in mass-weighted distance, and give 2.23 eV to phonons, so the emission peaks at 1.52 eV. Of that relaxation, 0.33 eV is the correction for the cell's size, mostly for the ions' polarisation beyond it. The motion and its forces are only those within the cell. By the forces that set off that motion, the phonons' mean energy is 54 meV, and so the Huang–Rhys factor is 41. That makes the band 0.82 eV wide at half its height in the cold, and 0.92 eV at 300 K. The two states' parabolas cross 0.26 eV up, which is the classical barrier to capture without light. Any error in HSE06's gap passes into these energies. This capture is at the level (+2/+1), 1.61 eV above the valence-band top and 3.75 eV below the conduction-band bottom. That isn't among the levels above, since the state at a charge of +1 misses being stable by 0.10 eV where it comes nearest. In that state, with one unpaired electron and 71% of the atoms' spin on one S and one O, it has 4 Lu at 2.44 to 2.85 Å and 2 O at 2.50 to 2.92 Å, where O had 4 Lu at 2.19 to 2.29 Å and 1 O at 2.87 Å, and lies 0.5 Å off the site.", "The remaining notes are on the crystal's structure and ground state.", "Only estimates put some other structures of this formula higher, so one may still be lower. They rest partly on a stored DFT result in our DFT code's r²SCAN+rVV10, shifted by a fit to the scale of our DFT code's r²SCAN, and partly on a structure that a learned potential relaxed, and DFT didn't."]}, "run_times": {"this_property": ["Our DFT code, r²SCAN single point (40 atoms, 3×3×3 k-mesh): 17 s on 4 vCPUs (AMD EPYC).", "Our DFT code, HSE06 single point with band energies (40 atoms, 3×3×3 k-mesh, bands at 3 k-points): 3.6 min on 32 vCPUs (AMD EPYC).", "Our DFT code, r²SCAN single point with band energies (40 atoms, 32 k-points, bands at 4 k-points): 18 s on 4 vCPUs (AMD EPYC).", "Our DFT code, r²SCAN DFPT Γ-point phonons, permittivity and Born charges with their ground state (40 atoms, 3×3×3 k-mesh, further k-points of its own for the field's response): 3.4 min on 16 vCPUs (AMD EPYC).", "pydefect, finite-size charge corrections, 40 runs: 2 to 8 s each on 4 vCPUs, summing to 1.7 min.", "Its runs, timed or not, include those on the perfect crystal, and any on an element, but not those behind its hull of competing phases."]}}